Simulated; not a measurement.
{"property": "capture of carriers at a defect's level", "host": "3C-SiC", "formula": "SiC", "space_group": "F-43m", "defect": "Ag on a site of Si", "symbol": "Ag_Si", "level": "(0/-1)", "series": ["Capture at the levels of Ag_Si in 3C-SiC", "Capture at the (0/-1) level of Ag_Si in 3C-SiC, alone and with a neighbouring defect", "Capture at the (0/-1) level of defects on a site of Si in 3C-SiC", "Capture at the (0/-1) level of Ag on a group-IV site, in several hosts"], "method": "Every value is calculated by DFT, and not measured, in our plane-wave PAW DFT code. Each is under its method's name: the screened hybrid HSE06; DD-r²SCAN, which is r²SCAN with a share of 1/ε∞ = 0.153 of unscreened exact exchange; the middle-range hybrid HISS; or plain r²SCAN, whose gap is too narrow. The cell has 216 sites, on r²SCAN's lattice, with a shifted 2×2×2 k-mesh and smooth cutoffs centred on 390 eV (HSE06 and HISS) and 420 eV (DD-r²SCAN and r²SCAN). Each charge's start came from a search of many sites, shapes and spins in r²SCAN and HSE06. HSE06 relaxed those starts. To find two states that a downhill path joins, one charge's structure is then given the other charge and relaxed. Each method relaxed both states at those spins, and followed each along the line through the minima, with closed shells kept unpolarised. Lower electronic states were searched for at both minima's structures, and not at the other points. The points take a looser SCF tolerance than the default, which moved a test's energy by under 0.2 meV. Where the carrier leaves its orbital on the defect, the difference of the two curves is extended as a straight line. Levels have Kumagai and Oba's correction (Phys. Rev. B 89, 195205), and count from that method's own band edges. The ions beyond the cell are added, as a second vibration that a point charge displaces, to the relaxation energies, Huang–Rhys factors, light, barriers and cross-sections. Cross-sections follow Alkauskas, Yan and Van de Walle (Phys. Rev. B 90, 075202), on each method's anharmonic curves. All take HSE06's electron–phonon coupling with the bands within 26 meV of the edge, uncorrected for the cell's charge, and a point charge's Sommerfeld factor at HSE06's harmonic mean mass. That analysis is by our own code. There is no spin–orbit coupling, dispersion term, vibrational entropy or narrowing of the gap by vibrations.", "lab_check": {"result": "This kind missed most of the marks that were set before it was compared with measurements. Only its levels passed. The figures are HSE06's, mostly for Si, Ge and GaN, and no gate oxide or silicon nitride was checked.", "levels": "Passed in HSE06 and DD-r²SCAN, and missed in the other two. 55 of 57 were found, and missed by 0.13 eV on average (10% of the gap), and by up to 0.67. DD-r²SCAN's missed by 0.13, HISS's by 0.18 and r²SCAN's by 0.28. Differences within a host missed by 0.14 eV, which is 90% of their mean size, though those over 0.2 eV had the right sign in 93% of pairs. The only three in oxides (Ga₂O₃ and ZnO) were all about 0.4 eV too shallow (34 to 71% of their depth). HSE06's gaps of GaN and AlN are 8% too narrow, and the other hybrids' 5 to 16% too wide. Oxides' gaps may be further off.", "relaxation_energies": "Missed. 20 were too large by 0.17 eV on average (53% of the measured mean), as an offset and not a factor, and the other hybrids' were larger still. In GaN about 0.07 eV of that comes from how the measured ones are defined. Changes within a host were good to 28%, and those over 0.1 eV had the right sign in 96% of pairs. Ten phonon energies were 37% too low, largely as they leave out the ions beyond the cell.", "light": "Missed. All 16 energies were too low, by 0.45 eV on average (17%; DD-r²SCAN's missed by 12% and HISS's by 11%) and by up to 1.3 in ZnO, though changes over 0.2 eV within a host all had the right sign. Ten widths in GaN were within 11% on average, but their order was unreliable.", "cross_sections": "Missed badly. 30 of 44 got a value. The 16 that release under three times their relaxation energy were off by a median factor of 10, and by up to 10⁵. The other 14 were off by a median factor of about 6,000, and by up to 10¹⁰ or more, nearly all too low, as were all 7 at attractive centres.", "barriers": "Missed. The cross-sections' own had a value for only 11, which missed by 0.02 eV on average, or as much as their size. Of the 16 classical barriers on the curves, 8 were under 0.1 eV, and the rest were 0.12 to 2.3 eV. So a high barrier or a small cross-section here doesn't show that the real capture is slow."}, "known_error": "A random sample, of 69 levels of 25 defects, was repeated in HSE06 in a cell about twice as large, at one k-point. In gaps over 2 eV the levels moved by 0.3% of the gap on average, the relaxation energies by 1.5% of their mean and the barriers by 5% of theirs. In narrower gaps those were 1.3%, 7% and 27%, the last mostly in a few cases. Cross-sections typically moved under twofold, but at worst by over 10⁵ (in Ge). By the later, fuller set of those repeats, about one in nine distances between the minima, and one in seven Huang–Rhys factors, moved by 10% or more. Searching 26 crossings in all coordinates changed their barriers by about 20% of their mean, and lowered 5 by over 0.1 eV. In a small cell, VASP's HSE06 repeated 172 sums of the two relaxation energies to 0.3% of their mean in the wider gaps, and to 0.5% in the narrower. In one more it ended in another electronic state, and was 55% higher. A barrier that rests on an extended curve is rough. Searching 47 defects again, with three times the random moves, found a state that was over 0.1 eV lower at 5 of their 154 stable charges (3%), all in oxides.", "definitions": "Q is the mass-weighted distance along the straight line from the higher charge's minimum (x = 0) to the lower's (x = 1). A charge's relaxation energy is its energy at the other's structure above its own minimum. Its phonon energy is from the cell's curvature along Q about that minimum, and its Huang–Rhys factor counts the phonons in its relaxation. A barrier on the curves is the least classical energy at which the two states meet, with the carrier at its band's edge. Tunnelling or a crossing off the line can make a real activation energy far lower, and a repulsive centre's field adds to it. Marcus's is (released − λ)²/4λ, for the mean relaxation energy λ, where the two are within twofold. A capture is inverted if it releases more than the final charge's relaxation energy. Light's energies are vertical ones, between the level and that band's edge. They're given where they lie in the gap and both charges keep the carrier on the defect, and don't show that it glows. A width is at half height, for a Gaussian. It takes one vibration along the line for all those in the cell, and so is narrower than they would give wherever soft and stiff ones both take part. A cross-section is for direct capture by many phonons alone, into one final structure, and is the coefficient over √(3kT/m), with the density-of-states mass. It leaves out capture through excited or hydrogen-like states, other vibrations, Auger capture and light, so a real one can be far larger. The carrier is taken to be in its band, though many oxides trap holes by themselves. A host's atom between the sites, with an empty site beside it, has sometimes just swung aside by about 1 Å, with its bonds whole. A small v is a vacancy.", "notes_with_values_in_HSE06_unless_they_name_another_method": ["Some of these results are doubtful; see the notes after them."], "band_gap_eV": {"HSE06": 2.23, "DD-r²SCAN": 2.6, "HISS": 2.75, "r²SCAN": 1.72}, "level_above_valence_band_eV": {"HSE06": 1.59, "DD-r²SCAN": 1.78, "HISS": 1.91, "r²SCAN": 1.28}, "distance_between_the_minima_u½Å": {"HSE06": 0.71, "DD-r²SCAN": 0.7, "HISS": 0.76, "r²SCAN": 0.68}, "longest_move_of_an_atom_Å": {"HSE06": 0.04, "DD-r²SCAN": 0.04, "HISS": 0.05, "r²SCAN": 0.04}, "part_of_each_relaxation_energy_from_ions_beyond_the_cell_eV": 0.08, "states": [{"charge": 0, "net_spin_μB": 3, "structure_in_HSE06": "One Ag lies on a 4-fold site of Si, with 4 C at 2.14 Å.", "relaxation_energy_eV": {"HSE06": 0.25, "DD-r²SCAN": 0.26, "HISS": 0.28, "r²SCAN": 0.23}, "phonon_energy_meV": {"HSE06": 53, "DD-r²SCAN": 55, "HISS": 53, "r²SCAN": 51}, "Huang_Rhys_factor": {"HSE06": 3.9, "DD-r²SCAN": 3.9, "HISS": 4.4, "r²SCAN": 3.6}}, {"charge": -1, "net_spin_μB": 2, "structure_in_HSE06": "One Ag lies on a 4-fold site of Si, with 4 C at 2.12 to 2.15 Å.", "relaxation_energy_eV": {"HSE06": 0.26, "DD-r²SCAN": 0.26, "HISS": 0.29, "r²SCAN": 0.22}, "phonon_energy_meV": {"HSE06": 55, "DD-r²SCAN": 57, "HISS": 56, "r²SCAN": 53}, "Huang_Rhys_factor": {"HSE06": 3.9, "DD-r²SCAN": 3.9, "HISS": 4.4, "r²SCAN": 3.4}}], "electron_capture": {"reaction": "Ag_Si(0) + e⁻ → Ag_Si(-1)", "centre": "neutral", "energy_released_eV": {"HSE06": 0.63, "DD-r²SCAN": 0.82, "HISS": 0.84, "r²SCAN": 0.44}, "barrier_rests_on_an_extended_curve_in": "HSE06, DD-r²SCAN, HISS and r²SCAN", "barrier_on_the_curves_eV": {"r²SCAN": 0.05}, "Marcus's_barrier_eV": {"HSE06": 0.14, "DD-r²SCAN": 0.3, "HISS": 0.27, "r²SCAN": 0.05}, "emitted_light_eV": {"HSE06": 0.38, "DD-r²SCAN": 0.56, "HISS": 0.55, "r²SCAN": 0.22}, "its_width_at_0_K_eV": {"DD-r²SCAN": 0.33, "HISS": 0.34}, "absorbed_light_that_frees_the_carrier_eV": {"HSE06": 0.88, "DD-r²SCAN": 1.08, "HISS": 1.12, "r²SCAN": 0.67}, "direct_multiphonon_cross_section_at_300_K_cm²": {"HSE06": 2.8e-16, "DD-r²SCAN": 3.8e-17, "HISS": 5e-17, "r²SCAN": 1e-15}, "its_range_among_the_hybrids_in_decades": 0.9, "in_HSE06": {"coupling_eV_per_u½Å": 0.036, "coupling_taken_at": "Ag_Si(-1)", "Sommerfeld_factor_at_300_K": 1.0, "coefficient_at_300_K_cm³_per_s": 5.8e-09, "cross_section_cm²": {"150 K": 3.1e-16, "450 K": 3.1e-16}, "its_activation_energy_near_300_K_eV": 0.0}}, "hole_capture": {"reaction": "Ag_Si(-1) + h⁺ → Ag_Si(0)", "centre": "attractive", "energy_released_eV": {"HSE06": 1.59, "DD-r²SCAN": 1.78, "HISS": 1.91, "r²SCAN": 1.28}, "barrier_rests_on_an_extended_curve_in": "r²SCAN", "barrier_on_the_curves_eV": {"DD-r²SCAN": "over 2.5", "HISS": "over 2.5"}, "Marcus's_barrier_eV": {"HSE06": 1.78, "DD-r²SCAN": 2.23, "HISS": 2.35, "r²SCAN": 1.22}, "emitted_light_eV": {"HSE06": 1.34, "DD-r²SCAN": 1.52, "HISS": 1.63, "r²SCAN": 1.05}, "its_width_at_0_K_eV": {"HSE06": 0.32, "DD-r²SCAN": 0.33, "HISS": 0.34, "r²SCAN": 0.31}, "absorbed_light_that_frees_the_carrier_eV": {"HSE06": 1.85, "DD-r²SCAN": 2.05, "HISS": 2.2, "r²SCAN": 1.5}, "doubts_on_the_cross_section": "In HSE06 the capture releases over three times its relaxation energy, where one vibration gives far too little, and other routes usually take over. The coupling is that of one of several orbitals of nearly the same energy, so the carrier's own may differ. An attractive centre often captures much faster through its hydrogen-like states.", "direct_multiphonon_cross_section_at_300_K_cm²": {"HSE06": 1.9e-22, "DD-r²SCAN": 5.5e-24, "HISS": "under 1e-24", "r²SCAN": 4.1e-20}, "in_HSE06": {"coupling_eV_per_u½Å": 0.017, "coupling_taken_at": "Ag_Si(0)", "Sommerfeld_factor_at_300_K": 11.0, "coefficient_at_300_K_cm³_per_s": 1.7e-15, "cross_section_cm²": {"150 K": 2e-22, "450 K": 3.8e-22}, "its_activation_energy_near_300_K_eV": 0.02}}, "agreement_between_methods": {"the_level_lies": {"in the gap's upper half": "HSE06, DD-r²SCAN, HISS and r²SCAN"}, "the_lower_barrier_on_the_curves_is": {"the electron's": "HSE06, DD-r²SCAN, HISS and r²SCAN"}, "the_electron's_capture_is": {"inverted": "HSE06, DD-r²SCAN, HISS and r²SCAN"}, "the_hole's_capture_is": {"inverted": "HSE06, DD-r²SCAN, HISS and r²SCAN"}, "range_of_λ_among_the_hybrids_as_percent_of_its_mean": 12}, "atoms_in_HSE06": {"orbital_that_takes_the_carrier": "By Löwdin's projections at x = 0.5 and one k-point, which can make like atoms differ, it has 41% on C2 (mostly p), 13% on Ag1 (mostly d), 6% on C1 (mostly p), 5% on C4 (mostly p) and 5% on C3 (mostly p), and 3% on the half of the atoms that is furthest from the defect.", "bonds_and_near_distances_that_change_most_Å_from_0_to_-1": ["Si6–C2 1.849 → 1.807", "Si1–C2 1.849 → 1.807", "Si2–C2 1.849 → 1.808", "Si3–C1 1.849 → 1.824", "Si4–C4 1.849 → 1.824", "Si5–C3 1.849 → 1.824"], "columns": "atom | place at x = 0, in Å from the defect's middle | move to x = 1, in Å | moments at x = 0 and 1, in μB | Bader charges likewise", "nearest_atoms": ["Ag1 | 0.00 0.00 0.00 | 0.02 -0.02 -0.02 | 0.54 0.39 | 0.39 0.35", "C1 | -1.24 -1.24 1.24 | -0.01 0.03 0.01 | 0.34 0.29 | -2.32 -2.38", "C2 | 1.24 -1.24 -1.24 | 0.01 -0.01 -0.01 | 0.34 0.02 | -2.32 -2.65", "C3 | -1.24 1.24 -1.24 | -0.01 0.01 0.03 | 0.34 0.29 | -2.32 -2.38", "C4 | 1.24 1.24 1.24 | -0.03 0.01 0.01 | 0.34 0.29 | -2.32 -2.38", "Si1 | -0.01 -2.20 -2.21 | 0.04 0.01 0.01 | 0.04 0.01 | 2.86 2.87", "Si2 | 2.21 -2.20 0.01 | -0.01 0.01 -0.04 | 0.04 0.01 | 2.87 2.87", "Si3 | -2.21 0.01 2.21 | 0.00 0.00 0.00 | 0.04 0.02 | 2.87 2.87", "Si4 | -0.01 2.21 2.21 | 0.00 0.00 0.00 | 0.04 0.02 | 2.87 2.88", "Si5 | -2.21 2.21 0.01 | 0.00 0.00 0.00 | 0.04 0.02 | 2.87 2.87", "Si6 | 2.21 0.01 -2.21 | -0.01 -0.04 0.01 | 0.04 0.01 | 2.87 2.87"]}, "curves_in_HSE06": {"columns": "x | Q in u½Å | the cell's energy in eV above its own minimum, of Ag_Si(0) | of Ag_Si(-1). Brackets mark a point that the curve leaves out, as one charge's electrons are changing their state there or before it, and a dash one that wasn't obtained.", "points": ["-4.14 | -2.93 | 2.588 | –", "-2.99 | -2.12 | 1.390 | –", "-1.93 | -1.36 | 0.591 | –", "-0.91 | -0.65 | 0.136 | (0.440)", "0.00 | 0.00 | 0.000 | 0.175", "0.25 | 0.18 | 0.010 | 0.099", "0.50 | 0.35 | 0.042 | 0.044", "0.75 | 0.53 | 0.095 | 0.011", "1.00 | 0.71 | 0.170 | 0.000", "2.79 | 1.97 | 1.376 | 0.611", "3.68 | 2.61 | 2.444 | 1.411", "4.59 | 3.25 | 3.877 | 2.613"]}, "host_crystal": {"primitive_cell_Å": ["2.1783 -2.1783 0.0000", "-2.1783 0.0000 -2.1783", "2.1783 2.1783 0.0000"], "supercell_matrix": [[-3, 0, 3], [-3, 0, -3], [-3, -6, -3]], "nearest_image_Å": 13.1, "means_over_directions_in_r²SCAN": {"optical_permittivity": 6.55, "static_permittivity": 9.86, "mean_longitudinal_optical_phonon_meV": 121}, "masses_of_one_band_and_valley_in_HSE06": {"electron": {"density_of_states": 0.32, "harmonic_mean": 0.28}, "hole": {"density_of_states": 1.7, "harmonic_mean": 0.46}}}, "notes_on_the_results": {"notes_with_values_in_HSE06_unless_they_name_another_method": ["In the search for starts Ag_Si(-1) had another spin within 0.1 eV, so its spin is undecided.", "In r²SCAN the carrier changes its orbital on the defect between the minima. The curves keep to one orbital, so barriers beyond that change are less sure."]}, "run_times": ["HSE06 relaxation and search for lower electronic states in our DFT code, 3 runs (216 atoms): 30 to 57 s each on one H100.", "HSE06 in our DFT code: both charges' relaxations, the points of both curves, and the searches for lower electronic states (216 atoms): 359 s on one H100.", "HSE06 relaxation of the perfect supercell, and band edges in the primitive cell, in our DFT code (216 atoms): 14 s on one H200.", "HSE06 electron–phonon couplings with the band edges in our DFT code (216 atoms): 196 s on one H100.", "DD-r²SCAN in our DFT code: both charges' relaxations, the points of both curves, and the searches for lower electronic states (216 atoms): 458 s on one H100.", "DD-r²SCAN relaxation of the perfect supercell, and band edges in the primitive cell, in our DFT code (216 atoms): 22 s on one H100.", "HISS in our DFT code: both charges' relaxations, the points of both curves, and the searches for lower electronic states (216 atoms): 398 s on one H100.", "HISS relaxation of the perfect supercell, and band edges in the primitive cell, in our DFT code (216 atoms): 27 s on one H200.", "r²SCAN in our DFT code: both charges' relaxations, the points of both curves, and the searches for lower electronic states (216 atoms): 2,473 s on 32 vCPUs (Intel Xeon 6975P-C).", "r²SCAN relaxation of the perfect supercell, and band edges in the primitive cell, in our DFT code (216 atoms): 41 s on 32 vCPUs (AMD EPYC 9755)."]}